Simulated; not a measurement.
{"formula": "Zr2WIn", "space_group": "P4/mmm", "property": "orbital make-up of the electronic states", "method": {"name": "r²SCAN, with Löwdin's projections of the states", "program": "our DFT code", "known_error": "In our tests on 61 crystals, our DFT code and VASP agreed within 0.05 eV on a centre and 1 point on a share nine times in ten, but another choice of orbitals often changes a share by 10 to 60% of itself, and typically moves a centre by 0.1 eV, or by 0.3 for an early metal's d and 0.7 for a metal's p."}, "notes": ["Our DFT code projects the states on free atoms' orbitals, made orthogonal by Löwdin's method, and our own script averages over energy, so counts and shares are approximate.", "A shell's centre is the mean energy of the middle 80% of its filled states, over all its element's atoms, and its marks are the means around their 10% and 90% points. Its count includes its share of the bonds, so a formally empty shell has one too.", "Energies are from the Fermi level, and states are counted down to −17 eV. A shell may have gaps between its marks, so its centre is a mean and needn't be a level. Weight in a distant band can pull a mark far out, and the centre too.", "Densities of states are of both spins, and are converged to about 5%, except beside narrow peaks and in dips. Those at the Fermi level are averaged over about 0.1 eV, so beside a steep edge they take in its tail.", "The rest of the states lies in shells that aren't named, such as most elements' outer s, or in no orbital, as between the atoms. Most metals' empty p shells aren't projected on, so their neighbours' counts and shares take in part of that weight.", "These states are calculated without spin–orbit coupling, which would split In 5p and W 5d."], "structure": {"cell": {"a": 3.479, "c": 6.777}, "sites": [["Zr", "2g", 0, 0, 0.2268], ["W", "1c", 0.5, 0.5, 0], ["In", "1d", 0.5, 0.5, 0.5]], "relaxed_in": "r²SCAN", "starting_structure": "a calculated one from the Alexandria database"}, "values": {"filled_shells": {"Zr 4d": {"electrons_per_atom": 3.1, "centre_eV": -1.82, "lower_mark_eV": -4.1, "upper_mark_eV": -0.5}, "W 5d": {"electrons_per_atom": 5.0, "centre_eV": -1.55, "lower_mark_eV": -3.1, "upper_mark_eV": -0.5}, "In 5s": {"electrons_per_atom": 1.1, "centre_eV": -6.08, "lower_mark_eV": -7.8, "upper_mark_eV": -3.2}, "In 5p": {"electrons_per_atom": 2.4, "centre_eV": -2.39, "lower_mark_eV": -5.6, "upper_mark_eV": -0.5}}, "states_at_the_fermi_level_per_eV_per_atom": 0.53, "mean_states_per_eV_per_atom_in_ranges_from_the_fermi_level": {"−1.5 to 0 eV": 1.16, "−0.3 to 0 eV": 0.55, "0 to 0.3 eV": 0.54, "0 to 1.5 eV": 0.53}, "shares_at_the_fermi_level_percent": {"Zr 4d": 48, "W 5d": 30, "In 5p": 15, "the rest": 7}, "states_at_the_fermi_level_per_eV_per_atom_of_its_element": {"Zr 4d": 0.5, "W 5d": 0.63, "In 5s": 0.008, "In 5p": 0.31}}, "ground_state": {"method": "r²SCAN", "program": "our DFT code", "energy_above_hull_meV_per_atom": 112, "magnetic_order": "none"}, "notes_on_the_results": {"notes": ["Within 1.5 eV of the Fermi level the density of states, per eV and atom and averaged over about 0.1 eV, is highest (1.71) at −1.25 eV. It stays above half of that from −1.53 to −0.48 eV, which reaches beyond those 1.5 eV. Within 1.5 eV of the Fermi level it is lowest (0.21) at +0.60 eV."]}, "run_times": {"this_property": ["Our DFT code, r²SCAN single point with density of states (4 atoms, 600 k-points, 3,610-point k-mesh for the density of states): 21 s on 4 vCPUs (AMD EPYC)."]}}